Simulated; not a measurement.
{"formula": "RbIrTe2", "space_group": "R-3m", "property": "Bader charges", "method": {"name": "r²SCAN+rVV10, with Bader's analysis of the density", "program": "our DFT code", "known_error": "In our tests on over 100 crystals, our DFT code's and VASP's mean charges of an element differed by 0.01 e in the median, and by about 0.3 e at most, in perchlorates, where our DFT code's match a calculation with all the electrons."}, "notes": ["A Bader charge is not an oxidation state: in a salt it's usually smaller, and in an alloy it also counts how the atoms share the space.", "Our own script averages the atoms' charges, and gives any maximum of the density on a bond between two like atoms of a non-metal or metalloid to those atoms.", "The values leave out spin–orbit coupling.", "The remaining notes are on the crystal's structure and ground state.", "Without spin–orbit coupling, a narrow gap in r²SCAN+rVV10 of a compound of Sb, Te, Hg or Tl can be too wide as well as too narrow.", "With spin–orbit coupling a gap in r²SCAN+rVV10 is usually too narrow, so it needn't be nearer the real one than the gap without."], "values": {"mean_charges_e": {"Rb": 0.74, "Ir": -0.3, "Te": -0.22}, "mean_basin_volumes_Å3": {"Rb": 28.6, "Ir": 21.3, "Te": 32.9}}, "structure": {"cell": {"a": 4.116, "c": 23.638}, "sites": [["Rb", "3a", 0, 0, 0], ["Ir", "3b", 0, 0, 0.5], ["Te", "6c", 0, 0, 0.2206]], "relaxed_in": "r²SCAN+rVV10", "starting_structure": "a calculated one from the Alexandria database"}, "ground_state": {"method": "r²SCAN+rVV10", "program": "our DFT code", "energy_above_hull_meV_per_atom": 57, "magnetic_order": "none"}, "run_times": {"this_property": ["Our DFT code, r²SCAN+rVV10 single point with Bader charges (4 atoms, 392 k-points): 15 s on 4 vCPUs (Intel Xeon)."]}}